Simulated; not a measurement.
{"formula": "Sr3ZnRhO6", "space_group": "R-3c", "property": "electric field gradients and quadrupole couplings", "method": {"name": "r²SCAN", "program": "dft", "known_error": "In our tests on 74 crystals, none a known magnet or with a U, 83 quadrupole couplings lay typically 10% from the measured ones, but small ones can be far off, and in four salts with nearly degenerate d orbitals Fe's Mössbauer splittings were mostly 1.6 to 3 times too large."}, "notes": ["The gradients are for atoms at rest. Vzz is the tensor's principal value of largest size. A coupling is the size of eQVzz/h, for the isotope's tabulated quadrupole moment Q (Stone, IAEA, INDC(NDS)-0833, 2021).", "The gradients are those of the magnetic state, whose order, uneven filling of the orbitals or slight distortion can give a site a gradient or an asymmetry that the structure's symmetry forbids. Where it makes a site's atoms differ, the largest is given. An NQR line leaves out the hyperfine field of that order, which would split it.", "The remaining notes are on the crystal's structure and ground state.", "Without a U, r²SCAN can turn an insulating oxide or halide with moments into a metal.", "r²SCAN can give a metal moments that are too large, or that the real one lacks, and can choose the wrong order."], "caution": "Some of these results are doubtful; see the notes after them.", "values": {"sites": {"Sr": {"Vzz_1e21_V_per_m2": 4.0, "asymmetry": 0.16, "isotope": "87Sr", "quadrupole_coupling_size_MHz": 29.5, "highest_NQR_line_MHz": 4.91}, "Zn": {"Vzz_1e21_V_per_m2": -3.54, "asymmetry": 0.0, "Vzz_axis": "along c", "isotope": "67Zn", "quadrupole_coupling_size_MHz": 10.4, "highest_NQR_line_MHz": 3.13}, "Rh": {"Vzz_1e21_V_per_m2": -8.0, "asymmetry": 0.0}, "O": {"Vzz_1e21_V_per_m2": 6.38, "asymmetry": 0.53, "isotope": "17O", "quadrupole_coupling_size_MHz": 3.95, "highest_NQR_line_MHz": 1.13}}}, "structure": {"cell": {"a": 9.604, "c": 11.096}, "sites": [["Sr", "18e", 0.3652, 0, 0.25], ["Zn", "6a", 0, 0, 0.25], ["Rh", "6b", 0, 0, 0], ["O", "36f", 0.0202, 0.1724, 0.3873]], "relaxed_in": "r²SCAN", "starting_structure": "a measured one from the Crystallography Open Database"}, "ground_state": {"method": "r²SCAN", "program": "dft", "energy_above_hull_meV_per_atom": 0, "magnetic_order": "ferromagnetic"}, "notes_on_the_results": {"notes": ["At Sr, Rh and O, a coarser mesh of k-points may change the gradient by up to a quarter, or by 0.04 × 10²¹ V/m² where it is small.", "The remaining notes are on the crystal's structure and ground state.", "The Rh ions lie on a symmetry axis and, by a rough count from the net moment, may have their d level partly filled. Uniform strains that split it led to no clearly lower state, but no run started from a Jahn–Teller distortion that alternates from ion to ion. So r²SCAN could have missed a gap that needs such a distortion, or an order of the orbitals or charges.", "The ground state's Fermi level lies about 0.3 eV below a gap of about 2.6 eV, with 2 holes between them for every 22 atoms.", "The ground state leaves out spin–orbit coupling, which is strong on Rh, and can change or remove the moments, and with them the order and any gap."]}, "run_times": {"this_property": ["r²SCAN single point with electric field gradients, 2 runs (22 atoms, spin-polarised): 30 s (275 k-points) and 39 s (686 k-points) on 16 vCPUs (AMD EPYC)."]}}